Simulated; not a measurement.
{"formula": "BaHg(SeO4)2", "space_group": "R-3", "property": "orbital make-up of the electronic states", "method": {"name": "r²SCAN, with Löwdin's projections of the states", "program": "our DFT code", "known_error": "In our tests on 61 crystals, our DFT code and VASP agreed within 0.05 eV on a centre and 1 point on a share nine times in ten, but another choice of orbitals often changes a share by 10 to 60% of itself, and typically moves a centre by 0.1 eV, or by 0.3 for an early metal's d and 0.7 for a metal's p."}, "notes": ["Our DFT code projects the states on free atoms' orbitals, made orthogonal by Löwdin's method, and our own script averages over energy, so counts and shares are approximate.", "A shell's centre is the mean energy of the middle 80% of its filled states, over all its element's atoms, and its marks are the means around their 10% and 90% points. Its count includes its share of the bonds, so a formally empty shell has one too.", "What a shell has below the lowest energy that is counted, as in the 2s bands of N, O and F, is left out, so its count can be short.", "Energies are from the valence-band top, and states are counted down to −12 eV, or −17 for Ba 5p and Hg 5d. A shell may have gaps between its marks, so its centre is a mean and needn't be a level. Weight in a distant band can pull a mark far out, and the centre too.", "The shares of the highest filled and the lowest empty state are means over any states that are degenerate with them. Those within 0.3 eV can differ, since a flatter band nearby can outweigh that state.", "The empty d shell of Ba is projected on for the shares, and not for the counts.", "The d shell of Ba is wide enough to take in part of the neighbours' states, so its weight in the filled states can be too high.", "These states are calculated without spin–orbit coupling, which would split Ba 5p, Hg 5d and Se 4p.", "The remaining notes are on the crystal's structure and ground state.", "The gap in r²SCAN is typically 20 to 30% too narrow, by our tests."], "caution": "Some of these results are doubtful; see the notes after them.", "values": {"filled_shells": {"Ba 5p": {"electrons_per_atom": 6.0, "centre_eV": -10.37, "lower_mark_eV": -10.5, "upper_mark_eV": -9.7}, "Hg 5d": {"electrons_per_atom": 9.9, "centre_eV": -4.15, "lower_mark_eV": -5.6, "upper_mark_eV": -1.9}, "Se 4p": {"electrons_per_atom": 1.4, "centre_eV": -5.3, "lower_mark_eV": -6.2, "upper_mark_eV": -3.1}, "O 2p": {"electrons_per_atom": 4.9, "centre_eV": -2.29, "lower_mark_eV": -6.1, "upper_mark_eV": -0.5}}, "shares_within_0.3_eV_of_the_valence_band_top_percent": {"O 2p": 84, "Hg 5d": 13, "Ba 5d": 1, "the rest": 2}, "shares_within_0.3_eV_of_the_conduction_band_bottom_percent": {"O 2p": 26, "Ba 5d": 1, "the rest": 73}, "shares_of_the_highest_filled_state_percent": {"O 2p": 83, "Hg 5d": 15, "the rest": 2}, "shares_of_the_lowest_empty_state_percent": {"O 2p": 23, "Ba 5d": 1, "the rest": 75}}, "structure": {"cell": {"a": 5.204, "c": 22.961}, "sites": [["Ba", "3a", 0, 0, 0], ["Hg", "3b", 0, 0, 0.5], ["Se", "6c", 0, 0, 0.2492], ["O", "6c", 0, 0, 0.3211], ["O", "18f", 0.018, 0.3765, 0.4386]], "relaxed_in": "r²SCAN", "starting_structure": "a calculated one from the Alexandria database"}, "ground_state": {"method": "r²SCAN", "program": "our DFT code", "energy_above_hull_meV_per_atom": 27, "magnetic_order": "none"}, "notes_on_the_results": {"notes": ["The highest energy at which Ba 5p holds most of the states is −10.28 eV, and the next band begins 0.45 eV above that.", "The rest of the states lies in shells that aren't named, such as most elements' outer s, or in no orbital, as between the atoms. At the conduction-band bottom it is so large that the named shells are a poor description. Most metals' empty p shells aren't projected on, so their neighbours' counts and shares take in part of that weight."]}, "run_times": {"this_property": ["Our DFT code, r²SCAN single point with density of states, 2 runs (12 atoms, 6×6×6 k-mesh, 13×13×13 k-mesh for the density of states): 20 to 28 s each on 16 vCPUs (Intel Xeon).", "Of these, the runs added for the analysis of the shells (methods run: r²SCAN) used 5.3 vCPU-minutes.", "Of these, the runs added for the analysis of the band edges (methods run: r²SCAN) used 7.5 vCPU-minutes.", "A calculation may also rest on runs that weren't added for it."]}}